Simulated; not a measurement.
{"formula": "Rb6O(PO4)Cl", "space_group": "F-43m", "property": "orbital make-up of the electronic states", "method": {"name": "r²SCAN, with Löwdin's projections of the states", "program": "our DFT code", "known_error": "In our tests on 61 crystals, our DFT code and VASP agreed within 0.05 eV on a centre and 1 point on a share nine times in ten, but another choice of orbitals often changes a share by 10 to 60% of itself, and typically moves a centre by 0.1 eV, or by 0.3 for an early metal's d and 0.7 for a metal's p."}, "notes": ["Our DFT code projects the states on free atoms' orbitals, made orthogonal by Löwdin's method, and our own script averages over energy, so counts and shares are approximate.", "A shell's centre is the mean energy of the middle 80% of its filled states, over all its element's atoms, and its marks are the means around their 10% and 90% points. Its count includes its share of the bonds, so a formally empty shell has one too.", "What a shell has below the lowest energy that is counted, as in the 2s bands of N, O and F, is left out, so its count can be short.", "Energies are from the valence-band top, and states are counted down to −12 eV, or −17 for Rb 4p. A shell may have gaps between its marks, so its centre is a mean and needn't be a level. Weight in a distant band can pull a mark far out, and the centre too.", "The shares of the highest filled and the lowest empty state are means over any states that are degenerate with them. Those within 0.3 eV can differ, since a flatter band nearby can outweigh that state.", "These states are calculated without spin–orbit coupling, which would split Rb 4p.", "The remaining notes are on the crystal's structure and ground state.", "The gap in r²SCAN is typically 20 to 30% too narrow, by our tests."], "caution": "Some of these results are doubtful; see the notes after them.", "structure": {"cell": {"a": 10.954}, "sites": [["Rb", "24f", 0.2417, 0, 0], ["P", "4c", 0.25, 0.25, 0.25], ["O", "4a", 0, 0, 0], ["O", "16e", 0.3319, 0.3319, 0.3319], ["Cl", "4d", 0.75, 0.75, 0.75]], "relaxed_in": "r²SCAN", "starting_structure": "a calculated one from the Open Quantum Materials Database"}, "values": {"filled_shells": {"Rb 4p": {"electrons_per_atom": 6.0, "centre_eV": -10.81, "lower_mark_eV": -11.2, "upper_mark_eV": -10.5}, "P 3p": {"electrons_per_atom": 1.1, "centre_eV": -5.12, "lower_mark_eV": -5.2, "upper_mark_eV": -3.8}, "O 2p": {"electrons_per_atom": 5.2, "centre_eV": -2.26, "lower_mark_eV": -5.7, "upper_mark_eV": 0.0}, "Cl 3p": {"electrons_per_atom": 5.8, "centre_eV": -3.16, "lower_mark_eV": -3.2, "upper_mark_eV": -3.1}}, "shares_within_0.3_eV_of_the_valence_band_top_percent": {"O 2p": 89, "the rest": 11}, "shares_within_0.3_eV_of_the_conduction_band_bottom_percent": {"O 2p": 2, "the rest": 98}, "shares_of_the_highest_filled_state_percent": {"O 2p": 90, "the rest": 10}, "shares_of_the_lowest_empty_state_percent": {"the rest": 100}}, "ground_state": {"method": "r²SCAN", "program": "our DFT code", "energy_above_hull_meV_per_atom": 65, "magnetic_order": "none"}, "notes_on_the_results": {"notes": ["The highest energy at which Rb 4p holds most of the states is −10.44 eV, and the next band begins 2.85 eV above that.", "The rest of the states lies in shells that aren't named, such as most elements' outer s, or in no orbital, as between the atoms. At the conduction-band bottom it is so large that the named shells are a poor description. Most metals' empty p shells aren't projected on, so their neighbours' counts and shares take in part of that weight."]}, "run_times": {"this_property": ["Our DFT code, r²SCAN single point with density of states (13 atoms, 4×4×4 k-mesh, 9×9×9 k-mesh for the density of states): 10 s on 16 vCPUs (AMD EPYC)."]}}